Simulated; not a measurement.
{"formula": "Mg3HfZr2N6", "space_group": "C2/m", "property": "electric field gradients and quadrupole couplings", "method": {"name": "r²SCAN", "program": "dft", "known_error": "In our tests on 74 crystals, 83 quadrupole couplings of various elements lay typically 10% from the measured ones, and within 25% four times in five, though small ones can be far off."}, "notes": ["The gradients are for atoms at rest. Vzz is the tensor's principal value of largest size. A coupling is the size of eQVzz/h, for the isotope's tabulated quadrupole moment Q (Stone, IAEA, INDC(NDS)-0833, 2021). A site's number counts its element's sites in the structure's order.", "Spin–orbit coupling is left out, which can move the gradients at and beside Hf. In our tests it moved some heavy elements' by next to nothing, and Bi's in Bi₂Se₃ by over half.", "The remaining notes are on the crystal's structure and ground state.", "The gap in r²SCAN is typically 20 to 30% too narrow, by our tests."], "structure": {"cell": {"a": 13.804, "b": 3.203, "c": 6.319, "beta": 102.13}, "sites": [["Mg", "2a", 0, 0, 0], ["Mg", "4i", 0.3338, 0, 0.6666], ["Hf", "2c", 0, 0, 0.5], ["Zr", "4i", 0.3335, 0, 0.1674], ["N", "4i", 0.1631, 0, 0.5884], ["N", "4i", 0.1691, 0, 0.0769], ["N", "4i", 0.4979, 0, 0.2587]], "relaxed_in": "r²SCAN", "starting_structure": "a calculated one from the Alexandria database"}, "values": {"sites": {"Mg1": {"Vzz_1e21_V_per_m2": -0.11, "asymmetry": 0.32, "isotope": "25Mg", "quadrupole_coupling_size_MHz": 0.529, "highest_NQR_line_MHz": 0.156}, "Mg2": {"Vzz_1e21_V_per_m2": 0.063, "asymmetry": 0.01, "isotope": "25Mg", "quadrupole_coupling_size_MHz": 0.302, "highest_NQR_line_MHz": 0.091}, "Hf": {"Vzz_1e21_V_per_m2": 4.94, "asymmetry": 0.09, "isotope": "177Hf", "quadrupole_coupling_size_MHz": 402, "highest_NQR_line_MHz": 86.2}, "Zr": {"Vzz_1e21_V_per_m2": 2.16, "asymmetry": 0.07, "isotope": "91Zr", "quadrupole_coupling_size_MHz": 9.19, "highest_NQR_line_MHz": 2.75}, "N1": {"Vzz_1e21_V_per_m2": 0.25, "asymmetry": 0.69, "Vzz_axis": "at 30° to its shortest bond (to Hf)", "isotope": "14N", "quadrupole_coupling_size_MHz": 0.125, "highest_NQR_line_MHz": 0.115}, "N2": {"Vzz_1e21_V_per_m2": 0.175, "asymmetry": 0.24, "Vzz_axis": "at 54° to its shortest bond (to Zr)", "isotope": "14N", "quadrupole_coupling_size_MHz": 0.087, "highest_NQR_line_MHz": 0.07}, "N3": {"Vzz_1e21_V_per_m2": -0.24, "asymmetry": 0.1, "Vzz_axis": "towards a neighbouring Zr", "isotope": "14N", "quadrupole_coupling_size_MHz": 0.116, "highest_NQR_line_MHz": 0.09}}}, "ground_state": {"method": "r²SCAN", "program": "dft", "energy_above_hull_meV_per_atom": 13, "magnetic_order": "none"}, "notes_on_the_results": {"notes": ["By Löwdin's projections, N1's p orbital along the axis of Vzz holds 1.52 electrons, and the two across it 1.52 each on average; N2's p orbital along the axis of Vzz holds 1.52 electrons, and the two across it 1.52 each on average; N3's p orbital along the axis of Vzz holds 1.52 electrons, and the two across it 1.52 each on average. These counts move charge from anions to cations, so they compare only between sites with like neighbours, and to about 0.03 electron. In our tests an imbalance of under 0.2 electron followed the gradient poorly."]}, "run_times": {"this_property": ["r²SCAN single point with electric field gradients (12 atoms, 288 k-points): 17 s on 4 vCPUs (AMD EPYC).", "r²SCAN single point (12 atoms, 288 k-points): 26 s on 4 vCPUs (AMD EPYC).", "Together these used 2.9 vCPU-minutes."]}}